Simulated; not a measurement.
{"formula": "Li3Sc2USe6", "space_group": "C2/m", "property": "magnetic ground state among collinear orders", "method": {"name": "r²SCAN", "program": "dft", "known_error": "On compounds of Ce, Yb and the actinides in our tests, it told rightly whether a magnet has a net moment or is an antiferromagnet in 29 of 41, and gave moments to 30 of 43 that have no magnetic order. Its competing phases and elements may have used any of our builds. Put on one zero, their energies agreed within 0.13 meV per atom in nine of ten, but about one magnetic run in fifty ended in another state."}, "notes": ["The moments are spins alone, and a site's is that within a sphere whose radius is about 0.4 of its atom's shortest bond.", "The values with spin–orbit coupling rest on a further run, with no atom moved and the spins started along c. All the others leave it out. A small change in an actinide's spin doesn't show that the coupling matters little.", "A partly filled 5f shell has several states in r²SCAN, and a calculation can end in one that is up to 0.1 eV per atom above the lowest, with another gap and another ranking of the magnetic orders.", "The moments on uranium are the spins alone, without the orbital moment, which opposes the spin and is usually as large or larger. The real moments on uranium, and their order, may be quite different, or they may vanish.", "r²SCAN puts the filled 5f levels of uranium too high and the empty ones too low, so the real gap may be much wider than r²SCAN's.", "The ground state's band edges weren't searched for again with spin–orbit coupling, so its gap with that may be too wide. The ground state's two gaps alone don't show whether spin–orbit coupling has inverted the bands."], "caution": "Some of these results are doubtful; see the notes after them.", "structure": {"cell": {"a": 6.874, "b": 11.922, "c": 6.848, "beta": 109.55}, "sites": [["Li", "2a", 0, 0, 0], ["Li", "4g", 0, 0.3315, 0], ["Sc", "4h", 0, 0.1668, 0.5], ["U", "2d", 0, 0.5, 0.5], ["Se", "4i", 0.2306, 0, 0.7483], ["Se", "8j", 0.242, 0.1761, 0.2544]], "relaxed_in": "r²SCAN", "starting_structure": "a calculated one from the Alexandria database"}, "values": {"magnetic_order": "antiferromagnetic", "kind_of_order_is_decided_in_this_method": false, "net_moment_μB_per_formula_unit": 0.0, "site_moments_μB": {"U": [2.55, -2.55]}, "with_spin_orbit": {"sizes_of_spin_moments_μB": {"U": 2.4}}, "without_it_on_the_same_k_points": {"sizes_of_spin_moments_μB": {"U": 2.55}}, "list_of_orders": [{"order": "the ground state's order (spins opposed in none of the U–U pairs at 6.85 Å and 2/3 at 6.88 Å)", "energy_meV_per_magnetic_atom": -4.2}, {"order": "spins opposed in all of the U–U pairs at 6.85 Å and 2/3 at 6.88 Å", "energy_meV_per_magnetic_atom": -4.1}, {"order": "spins opposed in all of the U–U pairs at 6.85 Å and none at 6.88 Å", "energy_meV_per_magnetic_atom": -1.0}, {"order": "parallel spins", "energy_meV_per_magnetic_atom": 0}]}, "ground_state": {"method": "r²SCAN", "program": "dft", "energy_above_hull_meV_per_atom": 21}, "notes_on_the_results": {"notes": ["By their coarse meshes of k-points, the list's energies can be several meV off.", "The magnetic order is undecided, since the lowest states are too close to rank with confidence. One of them has a net moment of 3.0 μB per formula unit, and the values are for another. Spins are parallel out to 6.85 Å, and opposed in 2/3 of the U–U pairs at 6.88 Å and in all at 7.91 Å. The spins form alternating (110) layers, 5.7 Å apart. With its spins parallel, the net moment is 3.00 μB per formula unit, which counts the spin outside the spheres too.", "This is the lowest state found from seven collinear starts. The list's distances and energies, per U, are from rougher runs with fewer k-points, on the structure relaxed from parallel spins. With the full k-points, and relaxed only where that promised a gain, this state lies 0.9 meV per U below parallel spins. Relaxing this order promised next to no gain, so its structure is the one to which the parallel start relaxed. The gap depends on the order: in r²SCAN and on the same k-points, another state, with a net moment of 3.0 μB per formula unit, has no gap. The list leaves out further states, from +3.3 up."]}}